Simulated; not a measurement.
{"formula": "InSbSe", "space_group": "Cm", "property": "point defect", "of": {"defect": "Sb vacancy", "site": ["Sb", "2a", 0.6816, 0, 0.5589]}, "method": {"name": "HSE06 supercell at one k-point, with the atoms held where r²SCAN+rVV10 left them after a search in PBEsol, and corrected for its size", "program": "VASP 6.6.1, with our DFT code for the band gap and the permittivities, and pydefect 0.10.1 for the correction"}, "notes": ["Charges from +3 to −1 were calculated, in a supercell of 48 atoms whose images lie 10.6 Å apart. There, at one mean-value k-point, away from Γ, VASP relaxed 15 defect structures with PBEsol, and then, with r²SCAN+rVV10, the best at each charge that the defect held. A relaxation stops, often at its first step in the second functional, once it is predicted to gain under 4 meV more in the first or 8 meV in the second, and that gain is counted. One that runs out of steps may have up to 50 meV left. The size correction (after Kumagai and Oba) uses a static permittivity of 8.2 to 11.4 by axis. Of two sites it is on the one that is lowest at a charge of +1, by 0.40 eV in PBEsol. Its other charges were started only there, and on another site its levels may differ.", "Only the nearest neighbours are listed, so longer bonds may be left out.", "The remaining notes are on the crystal's structure and ground state.", "The gap in r²SCAN+rVV10 is typically 20 to 30% too narrow, by our tests."], "values": {"host_band_gap_eV": 1.51, "stable_charges": [1, 0, -1], "transition_levels": [{"charges": "+1/0", "above_valence_band_eV": 0.18, "below_conduction_band_eV": 1.33}, {"charges": "0/-1", "above_valence_band_eV": 1.0, "below_conduction_band_eV": 0.52}]}, "structure": {"cell": {"a": 15.952, "b": 4.063, "c": 6.801, "beta": 114.14}, "sites": [["In", "2a", 0, 0, 0], ["In", "2a", 0.4903, 0, 0.4518], ["Sb", "2a", 0.1882, 0, 0.2714], ["Sb", "2a", 0.6816, 0, 0.5589], ["Se", "2a", 0.4206, 0, 0.7426], ["Se", "2a", 0.8943, 0, 0.2162]], "relaxed_in": "r²SCAN+rVV10", "starting_structure": "a calculated one from the Alexandria database"}, "ground_state": {"method": "r²SCAN+rVV10", "program": "our DFT code", "energy_above_hull_meV_per_atom": 29, "magnetic_order": "none"}, "notes_on_the_results": {"notes": ["VASP then ran HSE06 on three of the defect's structures and on the perfect cell, with the atoms held. Those are the states that were stable in r²SCAN or might become so, and the hybrid hasn't tested any other charge. The valence-band top is the perfect cell's highest level, moved by r²SCAN's step from its k-point to the true top, and the gap of 1.5 eV is HSE06's by our DFT code. These values leave out spin–orbit coupling, which narrows the ground state's gap by 0.05 eV.", "As the Fermi level rises through the gap, the defect's charge goes from +1 to 0, then −1. (+1/0) lies 0.18 eV above the valence-band top and 1.33 eV below the conduction-band bottom. (0/−1) lies 1.00 eV above the valence-band top and 0.52 eV below the conduction-band bottom.", "Counting from the valence-band top, the study from r²SCAN+rVV10's energies, in the same gap, has (+1/0) at 0.11 eV; (0/−1) at 0.95 eV.", "At a charge of +1, one Sb atom nearby moves 1.6 Å, to lie between two empty sites, and then has 2 In at 2.87 Å and 2 Sb at 3.04 Å. At a charge of 0, with one unpaired electron and 76% of the atoms' spin on two Sb, one Sb atom nearby moves 1.5 Å, to lie between two empty sites, and then has 2 In at 2.88 Å and 2 Sb at 3.15 to 3.19 Å. At a charge of −1, one Sb atom nearby moves 1.5 Å, to lie between two empty sites, and then has 2 In at 2.88 Å and 2 Sb at 3.17 to 3.31 Å."], "on_the_method": {"known_error": "This sort of defect wasn't checked systematically, but donors' levels deeper than 0.1 eV were 0.3 eV from measured ones on average, and anion vacancies' 0.5 eV."}}, "run_times": {"this_property": ["Our DFT code, r²SCAN single point, 2 runs (6 atoms): 10 s (48 k-points) and 21 s (192 k-points) on 4 vCPUs (AMD EPYC).", "Our DFT code, r²SCAN single point with band energies, 3 runs (6 atoms, 48 k-points): from 8 s (bands at 17 k-points) to 13 s (bands at 91 k-points) on 4 vCPUs (AMD EPYC), summing to 30 s.", "Our DFT code, HSE06 single point with band energies (6 atoms, 80 k-points, bands at 6 k-points): 2.9 min on 16 vCPUs (AMD EPYC).", "Our DFT code, r²SCAN single point with band energies (6 atoms, 135 k-points, bands at 4 k-points): 12 s on 4 vCPUs (AMD EPYC).", "Our DFT code, r²SCAN DFPT Γ-point phonons, permittivity and Born charges with their ground state (6 atoms, 80 k-points, 280-point k-mesh for the density and further k-points of its own for the field's response): 49 s on 16 vCPUs (AMD EPYC).", "pydefect, finite-size charge corrections, 16 runs: 2 to 3 s each on 4 vCPUs (AMD EPYC), summing to 40 s.", "Its runs, timed or not, include those on the perfect crystal, and the semilocal search for the defect's structures."]}}